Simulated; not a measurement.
{"formula": "MnNi", "space_group": "Pm-3m", "property": "a calculation that gave no result", "of": {"calculation": "a search for hops corrected by DFT", "settings": {"ion": "Mn", "by": "interstitial", "directions": 1}}, "method": {"name": "a search for hops corrected by DFT, for the crystal as relaxed in r²SCAN", "program": "UPET 0.3.1, and the DFT code"}, "notes": ["Those differ slightly, which adds to the error of any difference between the runs, and can by itself fail a check.", "The remaining notes are on the crystal's structure and ground state.", "r²SCAN can give a metal moments that are too large, or that the real one lacks, and can choose the wrong order.", "r²SCAN's large moments on Mn made several metals' volumes over 5% too large in our tests."], "structure": {"cell": {"a": 2.921}, "sites": [["Mn", "1a", 0, 0, 0], ["Ni", "1b", 0.5, 0.5, 0.5]], "relaxed_in": "r²SCAN", "starting_structure": "a calculated one from the Materials Project"}, "ground_state": {"method": "r²SCAN", "program": "dft", "energy_above_hull_meV_per_atom": 0, "magnetic_order": "ferromagnetic"}, "notes_on_the_results": {"notes": ["No barrier is given for interstitial Mn, since a calculation of the supercell couldn't be completed. The search ran in the learned potential PET-OMat, in a supercell of 54 atoms that repeats every 8.8 Å, with the crystal's lattice held. The interstitial is neutral, since the crystal is a metal. As the potential relaxes it in this supercell, without DFT, the interstitial can rest in several forms. Form A is a pair of Mn atoms 1.94 Å apart that share one Mn site. Form B, which is 0.04 eV higher, is at (0.22, 0.22, 0.50), with 2 Mn at 2.05 Å and 3 Ni at 2.06 to 2.37 Å. In r²SCAN, form B is the lowest, and form A is 1.01 eV higher. The potential's own energies, on structures that it relaxed and DFT didn't, give 0.17 eV in this supercell. DFT has no energy for the saddle that limits the path, so none of its figures counts as a value. For such a defect a potential can be much farther from DFT than for a simple ion in a salt. In the supercell the potential has 0.17 eV for the saddle that limits its own easiest path, and on the same structures, with no atom moved, a second potential, MACE-MPA-0, has 0.02 eV."]}, "run_times": {"this_calculation": ["The learned potential PET-OMat, relaxations and nudged elastic bands for an interstitial's hops, then single points of the smaller cell in MACE-MPA-0 (55 atoms, at least 3 paths, minima and saddles relaxed again with 217 atoms): 3.9 min on 16 vCPUs (AMD EPYC).", "The learned potential PET-OMat, finite-difference Hessian to precondition DFT's steps, 4 runs (55 atoms): 27 to 43 s each on 4 vCPUs (AMD EPYC), summing to 2.3 min.", "r²SCAN single point, 3 runs (55 atoms, 5×5×5 k-mesh, spin-polarised): 2.9 to 3.5 min each on 16 vCPUs (AMD EPYC), summing to 9.5 min.", "r²SCAN single point, with its SCF unconverged, 3 runs (55 atoms, 5×5×5 k-mesh, spin-polarised): 79 to 88 min each on 16 vCPUs (AMD EPYC), summing to 4.2 h.", "r²SCAN single point, with its SCF unconverged, 4 runs (55 atoms, 5×5×5 k-mesh, spin-polarised): 2.1 to 4.0 h each on 32 vCPUs (AMD EPYC), summing to 12 h.", "r²SCAN single point, 3 runs (55 atoms, 5×5×5 k-mesh, spin-polarised): 1.9 to 3.8 h each on 32 vCPUs (Intel Xeon), summing to 8.7 h.", "r²SCAN single point, out of memory, 2 runs (55 atoms, 5×5×5 k-mesh, spin-polarised): 2 s each on 32 vCPUs (AMD EPYC).", "Together these used 741 vCPU-hours."]}}